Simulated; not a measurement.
{"material": "amorphous SiO₂/largely crystalline HfO₂ with an oxide layer of 50% Bi and 50% Rb", "family": "dipole layers between amorphous silica and largely crystalline hafnia", "design": {"dopant": "Rb", "codopant": "Bi", "share": 50}, "added_cations_1e14_per_cm2": {"Bi": 3.63, "Rb": 3.63}, "method": "Learned potentials made this structure. NEP89 quenched the two films, and PET-MAD relaxed them, and then, with every mass set to 25 u, melted the middle of the stack at 5000 K, held it at 3200 K for 4.5 ps, cooled it to 1400 K in 9 ps and then to 100 K, and relaxed it. r²SCAN at 500 eV (PAW, Γ point, dipole correction) then relaxed it for up to 12 steps, towards 0.12 eV/Å. Atoms tagged 0 stayed where the potentials put them, and those tagged 2 moved as one body. The undoped stacks' and crystalline oxides' values were calculated beforehand in the DFT code, with the same PAW files. A threshold shift is the vacuum step of a blank, which is the same stack with a layer of HfO₂, less this stack's.", "check_against_measurements": "This method missed its check: for six elements, differences between mean shifts were 0.32 V off, where 0.25 was allowed and predicting no change gives 0.44. That supports a large change's direction, and not its size. The other quantities are unchecked. No measured shift was compared for Bi. No measured shift was compared for Rb.", "limits": "There is no silicon channel, gate metal or fixed charge, and the layer was put at the interface by hand. The potentials have no explicit long-range electrostatics. PET-MAD's energies favour large dipoles more than r²SCAN's do, so it probably exaggerates differences between layers. The slab's free faces can set its gap. The melt's height is fixed by an assumed volume for each oxide, which the added thickness mostly repeats.", "note": "This is one small glass. Its step scatters from glass to glass by 0.6 to 1.2 V, depending on the layer, so only the mean of many is a prediction. A state's shares are as the DFT code divides it among the atoms, and another division would give other shares.", "zero_of_the_shifts": "The blank only adds HfO₂ to HfO₂, which should shift nothing, yet its vacuum step lies 0.26 ± 0.05 V from that of the stack with no layer, for an unknown cause. So the zero of these shifts is unsure by about that much, and those from the blank were mostly more negative than the measured ones.", "threshold_shift_of_all_cells_V": {"mean": -1.422, "standard_error": 0.084, "cells": 125, "mean_from_the_stack_with_no_layer": -1.171}, "r2SCAN": {"vacuum_step_hafnia_less_silica_eV": 2.943, "slab_gap_eV": 1.572, "highest_filled_state_shares": {"Si": 0.0, "O": 0.88, "Hf": 0.04, "Bi": 0.08, "Rb": 0.0}, "lowest_empty_state_shares": {"Si": 0.27, "O": 0.7, "Hf": 0.0, "Bi": 0.0, "Rb": 0.03}, "threshold_shift_V": -3.905, "largest_force_left_eV_per_angstrom": 1.656, "dopants": {"Bi": {"effective_coordination_number": 3.41, "oxygen_bond_angstrom": 2.129, "share_of_its_oxygens_on_Si": 0.08, "share_of_its_oxygens_on_Hf": 0.83}, "Rb": {"effective_coordination_number": 5.2, "oxygen_bond_angstrom": 2.899, "share_of_its_oxygens_on_Si": 0.43, "share_of_its_oxygens_on_Hf": 0.52}}, "Si_O_Si_bridges": 47, "oxygens_on_one_Si": 3, "O_O_bonds": 0}, "structure_from_the_learned_potentials": {"cell_angstrom": [10.5, 10.5, 30.0], "elements": "Si O Si O O Si Si O Si O O O O Si O Si O O O O Si O Si O O Si Si Si O O O O Si O O Si O O O Si O O O Si O Si O O O O O O O Si Si O O O O O O O Si Si Si O Si O O Si O O Hf Hf Hf Hf Hf O O O Hf Hf O Hf Hf O O O O O O Hf O O O O O O Hf Hf O Hf O O O O O O Hf O O O Hf O Hf O Hf Hf O O O O O Hf O Hf O O O O O Hf Hf O Hf Hf O O O O O O O O O Bi Bi Rb O O O O Rb Bi Rb O Rb O O Bi", "tags": "1111001010010000000001011110000101010010101000101011001100011111111100112221222221112211211212121111121211121212221211212212121212211221211121221111111111111111", "positions_angstrom": [[7.05, 4.728, 9.322], [3.837, 6.086, 18.821], [1.314, 0.681, 12.285], [1.205, 9.519, 12.513], [0.617, 8.298, 5.981], [5.634, 7.336, 8.661], [5.453, 3.955, 11.704], [6.863, 6.361, 9.111], [10.278, 8.926, 11.974], [8.092, 10.269, 8.057], [0.619, 5.64, 6.116], [5.009, 8.031, 9.947], [3.835, 1.949, 5.49], [0.667, 4.243, 6.946], [4.625, 6.351, 7.835], [8.202, 0.136, 6.462], [4.425, 3.103, 7.732], [7.179, 9.641, 5.65], [0.771, 4.534, 8.545], [8.822, 2.155, 8.691], [4.677, 1.736, 8.57], [5.73, 4.159, 10.087], [8.435, 2.931, 7.324], [2.575, 9.175, 9.883], [8.641, 2.313, 11.941], [3.042, 5.996, 11.676], [4.112, 1.236, 11.463], [1.352, 7.004, 6.576], [7.817, 1.752, 6.339], [5.42, 7.312, 5.489], [9.778, 3.491, 6.624], [10.435, 8.872, 10.34], [3.579, 0.453, 6.133], [5.195, 10.374, 15.504], [2.006, 3.444, 6.514], [3.857, 8.773, 10.808], [9.753, 10.49, 5.982], [1.272, 7.04, 8.21], [3.429, 7.577, 11.855], [5.799, 8.831, 6.055], [4.501, 10.135, 11.426], [2.869, 7.014, 6.028], [2.809, 1.296, 12.402], [7.788, 0.97, 9.105], [6.238, 1.427, 8.894], [0.658, 9.84, 6.478], [8.293, 4.439, 10.31], [2.009, 0.063, 5.924], [0.119, 6.124, 10.443], [0.725, 9.852, 8.087], [7.839, 0.357, 10.563], [9.154, 9.975, 12.452], [3.978, 0.544, 7.711], [3.627, 3.347, 6.336], [0.085, 5.98, 12.074], [0.991, 0.7, 10.614], [5.976, 8.555, 7.648], [4.214, 4.76, 5.737], [7.401, 4.099, 7.847], [1.651, 5.735, 12.516], [10.028, 7.436, 12.57], [3.833, 1.736, 9.947], [8.372, 3.898, 11.873], [1.26, 5.848, 9.341], [8.12, 0.75, 12.132], [4.252, 4.997, 12.111], [1.102, 9.845, 9.688], [6.871, 4.282, 12.459], [4.566, 9.791, 5.572], [4.319, 6.324, 6.232], [0.452, 1.356, 13.427], [2.679, 5.72, 10.1], [6.875, 4.489, 22.979], [9.463, 2.736, 24.078], [4.212, 9.738, 24.071], [4.736, 9.519, 17.222], [9.465, 9.735, 24.075], [8.316, 0.989, 24.503], [5.466, 6.236, 22.495], [2.745, 6.238, 22.69], [1.629, 4.489, 22.982], [5.3, 6.185, 20.383], [1.349, 4.674, 20.871], [7.484, 0.969, 18.901], [9.462, 6.234, 24.077], [5.506, 4.491, 24.454], [1.098, 6.683, 18.49], [8.426, 2.212, 14.837], [0.256, 7.991, 24.444], [6.482, 8.083, 20.648], [9.691, 5.103, 19.0], [1.629, 7.989, 22.974], [3.851, 2.733, 18.473], [8.315, 4.489, 24.506], [3.356, 9.641, 18.886], [0.256, 4.484, 24.452], [0.073, 1.376, 16.652], [3.81, 0.992, 20.843], [10.258, 6.083, 17.102], [2.736, 7.764, 19.087], [6.3, 2.88, 18.848], [6.878, 7.984, 22.976], [7.62, 4.217, 17.097], [2.742, 2.741, 22.694], [10.357, 4.283, 16.288], [5.1, 2.404, 12.036], [6.576, 1.043, 20.826], [0.218, 2.731, 22.496], [7.886, 4.31, 19.2], [7.996, 6.234, 22.684], [6.77, 4.485, 20.909], [5.463, 2.747, 22.494], [6.879, 0.988, 22.976], [2.742, 9.739, 22.682], [4.973, 2.537, 20.415], [5.505, 0.99, 24.443], [6.562, 1.328, 15.097], [4.835, 9.816, 20.472], [8.316, 7.981, 24.503], [3.263, 8.071, 16.908], [7.991, 2.74, 22.689], [3.066, 7.992, 24.501], [6.675, 5.981, 18.903], [4.213, 2.74, 24.08], [9.026, 7.377, 20.239], [1.626, 0.988, 22.976], [5.36, 2.831, 15.442], [3.065, 0.987, 24.502], [1.449, 7.886, 20.726], [0.214, 9.74, 22.49], [5.506, 7.989, 24.447], [7.699, 7.956, 18.88], [9.089, 2.788, 16.613], [3.065, 4.492, 24.511], [4.214, 6.239, 24.08], [0.135, 6.361, 20.404], [5.465, 9.734, 22.487], [0.596, 7.146, 15.62], [8.704, 7.223, 17.25], [8.886, 2.461, 18.782], [0.221, 6.234, 22.497], [1.703, 9.968, 15.376], [0.256, 0.984, 24.45], [7.988, 9.736, 22.694], [4.12, 4.37, 20.603], [2.341, 8.023, 15.041], [2.496, 4.32, 19.102], [0.549, 0.178, 19.519], [5.63, 0.059, 18.73], [9.561, 4.814, 12.523], [6.118, 8.248, 17.48], [6.947, 0.592, 13.171], [9.009, 7.699, 8.293], [5.406, 4.019, 17.192], [2.547, 2.203, 15.519], [4.059, 7.879, 20.623], [7.167, 7.399, 15.091], [7.44, 1.127, 16.875], [8.477, 9.809, 18.906], [10.218, 0.082, 15.141]]}, "structure_after_r2SCAN": {"cell_angstrom": [10.5, 10.5, 30.0], "elements": "Si O Si O O Si Si O Si O O O O Si O Si O O O O Si O Si O O Si Si Si O O O O Si O O Si O O O Si O O O Si O Si O O O O O O O Si Si O O O O O O O Si Si Si O Si O O Si O O Hf Hf Hf Hf Hf O O O Hf Hf O Hf Hf O O O O O O Hf O O O O O O Hf Hf O Hf O O O O O O Hf O O O Hf O Hf O Hf Hf O O O O O Hf O Hf O O O O O Hf Hf O Hf Hf O O O O O O O O O Bi Bi Rb O O O O Rb Bi Rb O Rb O O Bi", "tags": "1111001010010000000001011110000101010010101000101011001100011111111100112221222221112211211212121111121211121212221211212212121212211221211121221111111111111111", "positions_angstrom": [[7.12, 4.726, 9.381], [4.48, 7.467, 18.306], [1.257, 0.913, 12.109], [1.254, 9.78, 12.494], [0.617, 8.298, 5.981], [5.634, 7.336, 8.661], [5.45, 3.999, 11.624], [6.863, 6.361, 9.111], [10.366, 9.038, 12.031], [8.092, 10.269, 8.057], [0.619, 5.64, 6.116], [5.04, 8.095, 9.933], [3.835, 1.949, 5.49], [0.667, 4.243, 6.946], [4.625, 6.351, 7.835], [8.202, 0.136, 6.462], [4.425, 3.103, 7.732], [7.179, 9.641, 5.65], [0.771, 4.534, 8.545], [8.822, 2.155, 8.691], [4.677, 1.736, 8.57], [5.726, 4.138, 10.007], [8.435, 2.931, 7.324], [2.628, 9.24, 9.828], [8.743, 2.381, 11.585], [3.081, 6.041, 11.63], [4.092, 1.307, 11.47], [1.352, 7.004, 6.576], [7.817, 1.752, 6.339], [5.42, 7.312, 5.489], [9.778, 3.491, 6.624], [10.518, 8.96, 10.39], [3.579, 0.453, 6.133], [5.155, 11.858, 15.126], [2.006, 3.444, 6.514], [3.878, 8.832, 10.79], [9.753, 10.49, 5.982], [1.272, 7.04, 8.21], [3.437, 7.634, 11.808], [5.799, 8.831, 6.055], [4.468, 10.196, 11.471], [2.869, 7.014, 6.028], [2.752, 1.477, 12.335], [7.788, 0.97, 9.105], [6.238, 1.427, 8.894], [0.658, 9.84, 6.478], [8.286, 4.555, 10.449], [2.009, 0.063, 5.924], [0.197, 6.253, 10.434], [0.725, 9.852, 8.087], [7.844, 0.299, 10.545], [9.143, 9.986, 12.462], [3.978, 0.544, 7.711], [3.627, 3.347, 6.336], [0.19, 6.1, 12.074], [1.034, 0.819, 10.446], [5.976, 8.555, 7.648], [4.214, 4.76, 5.737], [7.401, 4.099, 7.847], [1.733, 5.765, 12.484], [10.182, 7.552, 12.618], [3.838, 1.753, 9.935], [8.435, 3.939, 12.124], [1.286, 5.852, 9.339], [8.282, 0.874, 12.048], [4.275, 5.046, 12.044], [1.146, 9.891, 9.664], [6.808, 4.306, 12.403], [4.566, 9.791, 5.572], [4.319, 6.324, 6.232], [0.208, 1.601, 13.05], [2.727, 5.735, 10.048], [7.58, 5.918, 22.399], [10.167, 4.165, 23.498], [4.917, 11.167, 23.491], [5.332, 10.79, 16.729], [10.169, 11.164, 23.495], [9.02, 2.418, 23.923], [6.171, 7.666, 21.915], [3.449, 7.667, 22.11], [2.333, 5.918, 22.402], [5.974, 7.586, 19.807], [1.972, 6.091, 20.295], [8.047, 2.362, 18.279], [10.166, 7.664, 23.497], [6.211, 5.92, 23.874], [1.712, 7.997, 17.953], [8.425, 3.659, 13.955], [0.96, 9.42, 23.864], [7.096, 9.515, 19.966], [10.257, 6.46, 18.425], [2.333, 9.418, 22.394], [4.395, 4.049, 17.957], [9.019, 5.918, 23.926], [3.95, 10.992, 18.347], [0.96, 5.913, 23.872], [0.231, 2.62, 15.87], [4.484, 2.374, 20.305], [10.896, 7.311, 16.543], [3.33, 9.115, 18.58], [6.832, 4.248, 18.234], [7.582, 9.413, 22.396], [8.011, 5.576, 16.394], [3.446, 4.17, 22.114], [10.655, 5.584, 15.558], [5.102, 2.448, 12.028], [7.306, 2.508, 20.211], [0.922, 4.16, 21.916], [8.421, 5.706, 18.483], [8.701, 7.664, 22.104], [7.453, 5.922, 20.268], [6.167, 4.176, 21.914], [7.583, 2.418, 22.396], [3.446, 11.168, 22.102], [5.611, 3.921, 19.899], [6.209, 2.419, 23.863], [6.704, 2.551, 14.57], [5.446, 11.144, 19.952], [9.02, 9.41, 23.923], [3.95, 9.285, 16.443], [8.696, 4.169, 22.109], [3.77, 9.421, 23.921], [7.32, 7.444, 18.261], [4.917, 4.169, 23.5], [9.673, 8.882, 19.576], [2.331, 2.417, 22.396], [5.565, 4.128, 14.941], [3.77, 2.416, 23.922], [2.039, 9.287, 20.156], [0.919, 11.169, 21.91], [6.211, 9.418, 23.867], [8.326, 9.389, 18.202], [9.367, 4.11, 15.756], [3.769, 5.921, 23.931], [4.918, 7.668, 23.5], [0.707, 7.778, 19.842], [6.169, 11.163, 21.907], [1.529, 8.076, 15.078], [9.514, 8.666, 16.597], [9.381, 3.866, 17.943], [0.926, 7.663, 21.917], [1.957, 11.018, 15.256], [0.96, 2.413, 23.87], [8.693, 11.165, 22.114], [4.766, 5.758, 20.048], [3.03, 9.356, 14.598], [3.114, 5.73, 18.592], [1.103, 1.539, 19.116], [6.294, 1.288, 18.201], [9.676, 4.971, 12.45], [6.879, 9.68, 16.687], [7.261, 1.015, 13.243], [9.042, 7.741, 8.533], [5.77, 5.314, 16.638], [2.928, 3.183, 15.416], [4.669, 9.241, 20.109], [7.639, 8.125, 14.674], [7.764, 2.478, 16.182], [9.134, 11.252, 18.093], [10.407, 0.762, 15.122]]}, "run_times": ["melt and quench of 2 cells with the learned potential PET-MAD, 64 runs (160 atoms): 1,852 to 6,949 s each on 4 vCPUs (AMD EPYC, Intel Xeon).", "r²SCAN relaxation, 125 runs (160 atoms): 99 to 931 s each on 16 vCPUs (AMD EPYC, Intel Xeon).", "HSE06 single point, 3 runs (160 atoms): 389 to 431 s each on 16 vCPUs (AMD EPYC)."]}